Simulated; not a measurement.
{"formula": "C17H13BrN4O2S", "space_group": "P-1", "property": "relaxed structure and formation energy", "method": {"name": "r²SCAN+rVV10", "program": "dft", "known_error": "On molecular and organic crystals with hydrogen in our tests, none with a Hubbard U, it put 14 formation energies 0.1 eV per atom below their measured enthalpies, and made volumes 5% too small, on average. Its competing phases and elements may have used any of our builds. Put on one zero, their energies agreed within 0.13 meV per atom in nine of ten, but about one magnetic run in fifty ended in another state."}, "notes": ["The hull is built from a list of measured and predicted phases of these elements, in the same method. Most of those were relaxed by a learned potential and then loosely by DFT, which in a few left the potential's cell as it was.", "The formation energy leaves out zero-point energy, which matters with so much hydrogen, and in our tests those of compounds rich in N–H bonds lay 0.06 to 0.19 eV per atom below their measured enthalpies.", "The cohesive energy is relative to free atoms, and not to free molecules.", "An organic compound can lie far above the hull and still keep, since its bonds change only over high barriers.", "The groups are judged by their atoms' distances, and leave out bonds to metals.", "A label such as C1 counts that element's sites, in the structure's order.", "The formation energy is relative to graphite, H₂ molecules, O₂ molecules, N₂ molecules, orthorhombic S₈ and solid Br₂.", "Our list of phases has no other structure of this formula, so none was compared.", "In a crystal of molecules, the gap in r²SCAN+rVV10 was typically 35 to 45% narrower than by G₀W₀ in our tests."], "structure": {"cell": {"a": 3.855, "b": 13.593, "c": 16.243, "alpha": 113.94, "beta": 93.94, "gamma": 93.99}, "sites": [["C", "2i", 0.0088, 0.0156, 0.3078], ["C", "2i", 0.0745, 0.802, 0.5919], ["C", "2i", 0.0854, 0.1814, 0.4805], ["C", "2i", 0.1141, 0.8859, 0.6787], ["C", "2i", 0.1713, 0, 0.38], ["C", "2i", 0.188, 0.3058, 0.0587], ["C", "2i", 0.203, 0.6954, 0.5707], ["C", "2i", 0.2103, 0.0834, 0.4664], ["C", "2i", 0.2402, 0.3356, 0.9878], ["C", "2i", 0.2703, 0.2046, 0.0499], ["C", "2i", 0.3663, 0.5233, 0.6914], ["C", "2i", 0.3744, 0.2662, 0.9097], ["C", "2i", 0.4052, 0.1337, 0.9735], ["C", "2i", 0.4198, 0.5637, 0.6191], ["C", "2i", 0.4294, 0.2957, 0.8346], ["C", "2i", 0.4584, 0.165, 0.9038], ["C", "2i", 0.4739, 0.3696, 0.7255], ["H", "2i", 0.0269, 0.0505, 0.759], ["H", "2i", 0.0805, 0.3593, 0.1185], ["H", "2i", 0.1067, 0.2456, 0.5479], ["H", "2i", 0.1728, 0.4144, 0.9939], ["H", "2i", 0.2546, 0.877, 0.7351], ["H", "2i", 0.2515, 0.7127, 0.7041], ["H", "2i", 0.2626, 0.9223, 0.368], ["H", "2i", 0.2875, 0.5035, 0.5549], ["H", "2i", 0.3341, 0.0725, 0.5235], ["H", "2i", 0.3016, 0.4323, 0.3899], ["H", "2i", 0.4072, 0.6119, 0.3886], ["H", "2i", 0.4328, 0.8885, 0.1559], ["H", "2i", 0.4695, 0.0552, 0.9678], ["O", "2i", 0.2296, 0.5725, 0.7601], ["O", "2i", 0.2287, 0.6313, 0.4914], ["N", "2i", 0.2866, 0.6662, 0.6391], ["N", "2i", 0.4175, 0.7267, 0.3011], ["N", "2i", 0.4431, 0.7679, 0.2386], ["N", "2i", 0.4852, 0.4248, 0.6715], ["S", "2i", 0.3282, 0.4177, 0.8318], ["Br", "2i", 0.1867, 0.1594, 0.1441]], "relaxed_in": "r²SCAN+rVV10", "before_relaxation": {"source": "a measured one from the Crystallography Open Database", "space_group": "P-1", "cell": {"a": 4.02, "b": 13.706, "c": 16.21, "alpha": 113.33, "beta": 94.02, "gamma": 92.78}, "sites": [["C", "2i", 0.0154, 0.0224, 0.3081], ["C", "2i", 0.073, 0.7991, 0.5926], ["C", "2i", 0.0907, 0.1824, 0.4759], ["C", "2i", 0.1113, 0.8805, 0.678], ["C", "2i", 0.1698, 0.007, 0.377], ["C", "2i", 0.1797, 0.3039, 0.0556], ["C", "2i", 0.197, 0.6938, 0.5722], ["C", "2i", 0.2078, 0.0864, 0.4632], ["C", "2i", 0.2354, 0.3345, 0.9857], ["C", "2i", 0.2691, 0.2067, 0.0481], ["C", "2i", 0.3647, 0.5237, 0.6913], ["C", "2i", 0.3711, 0.2674, 0.9098], ["C", "2i", 0.4058, 0.137, 0.9729], ["C", "2i", 0.4114, 0.5638, 0.62], ["C", "2i", 0.4297, 0.2963, 0.8341], ["C", "2i", 0.4598, 0.1698, 0.9041], ["C", "2i", 0.4756, 0.3703, 0.7263], ["H", "2i", 0.0074, 0.032, 0.7494], ["H", "2i", 0.0838, 0.3486, 0.1061], ["H", "2i", 0.1231, 0.2372, 0.5332], ["H", "2i", 0.1807, 0.4014, 0.99], ["H", "2i", 0.2216, 0.8701, 0.7259], ["H", "2i", 0.2352, 0.7034, 0.6931], ["H", "2i", 0.2533, 0.9415, 0.3668], ["H", "2i", 0.3068, 0.5116, 0.5627], ["H", "2i", 0.3108, 0.0746, 0.5112], ["H", "2i", 0.3514, 0.4277, 0.3856], ["H", "2i", 0.4274, 0.6008, 0.3771], ["H", "2i", 0.4429, 0.8747, 0.1463], ["H", "2i", 0.4596, 0.0701, 0.9688], ["O", "2i", 0.2253, 0.5689, 0.7587], ["O", "2i", 0.2257, 0.6333, 0.4928], ["N", "2i", 0.2711, 0.6635, 0.6388], ["N", "2i", 0.4051, 0.7213, 0.3002], ["N", "2i", 0.4355, 0.7649, 0.2368], ["N", "2i", 0.4834, 0.4276, 0.6728], ["S", "2i", 0.3284, 0.4168, 0.8306], ["Br", "2i", 0.1957, 0.1614, 0.1424]]}}, "values": {"formation_energy_eV_per_atom": -0.092, "energy_above_hull_meV_per_atom": 257, "cohesive_energy_eV_per_atom": 5.11, "band_gap_eV": 2.78, "gap_is_direct": true, "least_direct_gap_eV": 2.78, "density_g_per_cm3": 1.8, "volume_Å3_per_atom": 10.15, "magnetic_order": "none", "covalent_groups_of_non_metals_per_formula_unit": {"C17H13BrN4O2S": 1}, "dimensions_of_bonding": 0, "is_polar": false, "nearest_neighbours_Å": {"H–N": 1.01, "C–H": 1.08, "C–O": 1.22, "C–N": 1.31, "C–C": 1.38, "C–S": 1.73, "C–Br": 1.9}, "neighbours": {"C1, C3, C4, C5, C6, C8, C9, C13 and C16": "1 H at 1.08 to 1.09 Å and 2 C at 1.38 to 1.40 Å (C–C–C 118 to 121°)", "C2 and C12": "3 C at 1.40 to 1.48 Å", "C7 and C11": "1 O at 1.22 to 1.24 Å, 1 N at 1.35 to 1.36 Å and 1 C at 1.48 to 1.50 Å", "C10": "2 C at 1.39 Å (122° apart) and 1 Br at 1.90 Å", "C14": "2 H at 1.09 Å (106° apart), 1 N at 1.44 Å and 1 C at 1.50 Å (N–C–C 112°)", "C15": "1 N at 1.31 Å, 1 C at 1.45 Å (N–C–C 123°) and 1 S at 1.75 Å", "C17": "2 N at 1.31 and 1.37 Å (120° apart) and 1 S at 1.73 Å", "H1, H2, H3, H4, H5, H7, H8, H9, H10, H12 and H13": "1 C at 1.08 to 1.09 Å", "H6": "1 N at 1.01 Å, facing 1 Br at 3.01 Å (N–H···Br 127°)", "H11": "1 N at 1.03 Å, facing 1 O at 1.78 Å (N–H···O 161°)", "O1 and O2": "1 C at 1.22 to 1.24 Å", "N1 and N4": "1 H at 1.01 to 1.03 Å and 2 C at 1.35 to 1.44 Å (C–N–C 119 to 125°)", "N2 and N3": "1 C at 1.31 Å and 1 N at 1.35 Å (C–N–N 112 to 114°)", "S": "2 C at 1.73 and 1.75 Å (86° apart)", "Br": "1 C at 1.90 Å"}, "lowest_mixture_of_other_formulas": [{"formula": "C", "share_of_atoms": 0.417}, {"formula": "NH4CH2O2N", "space_group": "Ibam", "share_of_atoms": 0.289, "formation_energy_eV_per_atom": -0.731, "structure_is_from": "the Materials Project"}, {"formula": "NH4Br", "space_group": "P-43m", "share_of_atoms": 0.158, "formation_energy_eV_per_atom": -0.6, "structure_is_from": "the Materials Project"}, {"formula": "(NH4)2S5", "space_group": "P2_1/c", "share_of_atoms": 0.066, "formation_energy_eV_per_atom": -0.3, "structure_is_from": "the Materials Project"}, {"formula": "(NH4)2S", "space_group": "Fm-3m", "share_of_atoms": 0.048, "formation_energy_eV_per_atom": -0.377, "structure_is_from": "OQMD"}, {"formula": "C3H6N6", "space_group": "P2_1/c", "share_of_atoms": 0.022, "formation_energy_eV_per_atom": -0.23}], "energy_above_that_mixture_meV_per_atom": 257}, "measured": ["Measured at 298 K: a = 4.020 Å, b = 13.706 Å, c = 16.210 Å, α = 113.33°, β = 94.02° and γ = 92.78° (Huang et al., Acta Crystallographica E, 2009; COD 2220946). The relaxed volume is 5.3% smaller. In the measured cell, the relaxed fractional coordinates put every atom but H within 0.13 Å of its measured place, and every H within 0.28 Å. A measured place of H is often rough, above all where it was found with X-rays, which hardly see H and put it too near the atom that it is bonded to. One C atom's nearest N in the measured crystal lies at 1.32 Å, and in the relaxed one those two lie 1.35 Å apart. Either the calculation or the measurement may be at fault, since published coordinates are often much less sure than the cell."], "notes_on_the_results": {"notes": ["DFT reaches this structure both by itself and after a learned potential has taken the relaxation's first steps. No distortion of lower symmetry was looked for, except any that an order of spins or orbitals brings, so the crystal may be unstable against one.", "Its volume ends 5% smaller than in the measured structure from which it began. The calculation leaves out thermal and zero-point expansion.", "The strongest bonds, judged by their lengths, form separate C₁₇H₁₃O₂N₄SBr groups, and the shortest contact between those is H–O at 1.78 Å. Between atoms other than H it is O–N at 2.77 Å.", "No moments survive from a start with parallel spins.", "The band gap is direct, at the zone-boundary point k = (0, 0, 0.5). The valence bands are as high at Γ, to within 0.01 eV. Here k is in the reciprocal axes of the conventional cell."]}, "run_times": {"relaxation_and_ground_state": ["The learned potential PET-MAD, first guess at the structure, which DFT may not use (76 atoms): 58 s on 4 vCPUs (AMD EPYC).", "r²SCAN+rVV10 single point, 2 runs (76 atoms, 16 k-points, spin-polarised): 14 to 35 s each on 16 vCPUs.", "r²SCAN+rVV10 relaxation, 4 runs (76 atoms): from 17 s (20 k-points, 2 steps) to 75 s (60 k-points, 2 steps) on 16 vCPUs (Intel Xeon), summing to 3.6 min.", "r²SCAN+rVV10 single point with band energies, 2 runs (76 atoms, 20 k-points): 57 s (bands at 14 k-points) and 71 s (bands at 73 k-points) on 16 vCPUs (Intel Xeon).", "Together these used 1.8 vCPU-hours."]}}